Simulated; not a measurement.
{"material": "amorphous Zr₆₆Al₂₂Ti₁₂ oxide", "nominal_atomic_percent": {"Al": 7.61, "O": 65.4, "Ti": 4.15, "Zr": 22.84}, "how_its_cells_were_made": "The learned potential PET-MAD-S 1.6 cooled 6 melts of about 101 atoms (starting temperature 3600 to 4100 K) at 79 to 90 K/ps, with its pressure corrected to DFT's, to 45% of their starting temperature, and then to 300 K in a few ps. VASP, in r²SCAN+rVV10 without spin, then relaxed each glass's atoms and volume at 0 K. Springs kept the hot anions from pairing. So fast a quench leaves more disorder than a real glass has, and the composition may really crystallise or unmix.", "cell": "Number 3 of 6. One cell's values scatter about the glass's.", "atoms_in_the_cell": {"Al": 8, "O": 66, "Ti": 4, "Zr": 23}, "structure": {"method": "A learned potential's quench, last relaxed in r²SCAN+rVV10 by our DFT code.", "cubic_cell_side_angstrom": 10.82, "positions_angstrom": {"Al": [[3.52, 9.54, 2.98], [4.35, 4.98, 1.24], [5.28, 7.61, 1.02], [2.62, 6.6, 4.06], [10.77, 4.47, 10.59], [10.28, 6.61, 4.15], [2.88, 3.38, 4.95], [6.94, 9.76, 0.3]], "O": [[5.28, 0.7, 6.47], [3.16, 9.56, 7.03], [7.93, 6.22, 7.38], [4.61, 3.0, 4.79], [10.43, 8.27, 5.0], [1.89, 2.66, 3.62], [9.09, 6.77, 2.65], [3.59, 2.76, 8.18], [6.8, 4.4, 5.42], [2.87, 1.37, 5.6], [6.04, 8.47, 2.45], [7.25, 0.59, 0.77], [1.03, 6.61, 3.29], [10.09, 2.81, 10.1], [6.63, 1.4, 3.65], [4.25, 0.36, 2.51], [4.98, 0.57, 8.95], [5.65, 4.66, 8.12], [4.53, 9.65, 4.54], [9.84, 4.72, 3.97], [0.59, 6.2, 0.2], [8.66, 2.27, 2.14], [4.64, 4.51, 10.43], [6.22, 7.17, 10.27], [1.68, 3.4, 10.28], [2.72, 7.55, 5.53], [5.2, 9.42, 0.35], [3.73, 7.08, 0.15], [7.16, 9.77, 9.35], [10.51, 5.9, 5.94], [6.63, 9.17, 6.75], [2.89, 5.65, 8.27], [3.27, 5.02, 4.31], [1.94, 1.28, 0.98], [8.34, 0.42, 5.97], [4.52, 3.52, 2.24], [0.46, 10.74, 6.2], [2.63, 9.48, 1.22], [0.8, 7.82, 7.85], [2.64, 5.2, 1.55], [0.24, 8.48, 1.25], [1.53, 3.77, 6.12], [5.37, 6.08, 2.07], [5.39, 7.26, 7.75], [8.31, 9.9, 3.62], [7.73, 7.6, 4.65], [9.59, 3.4, 6.97], [5.29, 6.47, 5.3], [0.18, 3.8, 1.56], [8.18, 8.69, 1.0], [8.97, 0.62, 8.54], [9.0, 7.22, 9.55], [6.98, 4.08, 2.73], [10.21, 2.08, 4.94], [2.43, 0.33, 9.52], [1.91, 10.11, 3.61], [4.74, 1.92, 0.29], [0.95, 1.84, 8.14], [9.08, 8.52, 7.45], [7.09, 2.12, 8.58], [10.53, 0.39, 10.81], [7.08, 3.1, 0.05], [9.13, 5.14, 0.44], [10.52, 0.43, 3.02], [3.34, 7.73, 2.89], [0.12, 4.99, 8.79]], "Ti": [[7.7, 8.27, 2.92], [0.94, 1.56, 10.04], [6.39, 5.55, 6.67], [10.5, 4.05, 5.61]], "Zr": [[1.27, 8.77, 6.28], [9.58, 7.17, 0.62], [9.99, 1.4, 7.07], [4.64, 8.33, 6.05], [3.86, 0.13, 0.22], [1.9, 4.0, 8.23], [0.74, 10.38, 1.56], [2.03, 3.28, 1.7], [4.84, 0.97, 4.5], [5.43, 4.79, 3.93], [6.26, 2.32, 1.73], [8.55, 9.08, 5.65], [1.14, 0.9, 4.5], [4.52, 6.16, 9.25], [10.05, 6.6, 7.87], [8.67, 1.06, 3.79], [1.96, 7.23, 1.3], [6.82, 0.26, 7.75], [3.37, 0.73, 7.65], [7.28, 7.89, 8.57], [5.38, 2.88, 9.34], [8.47, 1.7, 10.26], [8.94, 4.28, 2.23]]}}, "density": {"method": "The volume that VASP's r²SCAN+rVV10 gave after the learned potential's quench.", "known_error": "It was 4% from the measured density (root mean square) in 45 oxide glasses and dense films.", "g_per_cm3": 4.67}, "thermal_conductivity": {"method": "Calculated by the harmonic theory of Allen and Feldman, in r²SCAN+rVV10 without spin, by our plane-wave PAW DFT code. That relaxed the cell's atoms again at its volume, to 0.003 eV/Å, and found its force constants by perturbation theory, at 500 eV and Γ. They were interpolated to 4×4×4 wavevectors, with the long-ranged forces of the Born charges. A mode's diffusivity sums its couplings to the others by the heat flux, and we gave that sum's delta function a Gaussian's standard deviation of 1.2 meV, which is four spacings of the lower half of the modes. The modes have Bose–Einstein statistics, and the structure is frozen at every temperature. Anharmonicity, the long free paths of sound waves, any electrons' heat and a film's interfaces are left out.", "known_error": "It usually reads low, and it failed its check on films. For about 55 bulk oxide glasses at room temperature, it gave a median 0.8 of the measured value, and 0.65 to 1.1 for eight in ten. About a quarter of those were measured as diffusivities, which we multiplied by our own heat capacities. For 19 oxide and nitride films the median was 0.8 too, but that range was 0.5 to 1.6, and it predicted the changes between one laboratory's films no better than assuming none. In–Zn and In–Ga–Zn oxides read 0.45 to 0.75, and no oxide of Hf or Zr could be checked. Other temperatures are nearly unchecked, and the cold values can be much lower still, as Si₃N₄'s was at 100 K.", "at_300_k_w_per_m_k": 1.02, "along_x_y_and_z_at_300_k_w_per_m_k": [0.972, 1.04, 1.04], "by_temperature_w_per_m_k": {"100 K": 0.473, "150 K": 0.683, "200 K": 0.835, "250 K": 0.943, "300 K": 1.02, "400 K": 1.11, "500 K": 1.17, "600 K": 1.2}}, "dielectric_response": {"method": "Perturbation theory in r²SCAN+rVV10 by our DFT code, on a shifted 2×2×2 mesh, with the ions' part from the harmonic modes at Γ. One soft mode can dominate that part in a cell.", "known_error": "These weren't themselves checked against measurements. In 356 oxide cells both constants were a median 2% above those of a method in VASP, whose static constant erred by about 25% against measured oxides. That one was 1.6 to 1.8 times too high for five of nine films with much La or Zr, and only 0.4 to 0.6 of the four highest measured constants, those of Nb₂O₅, SrTa₂O₆, LaLuO₃ and a bismuth borate.", "electronic_dielectric_constant": 4.19, "static_dielectric_constant": 18.1, "mean_born_charges_e": {"Al": 3.08, "O": -2.42, "Ti": 4.34, "Zr": 5.11}}, "run_times": ["r²SCAN+rVV10 relaxation, perturbation theory with a field and Allen–Feldman sums in our DFT code (101 atoms): 500 s on 16 vCPUs (AMD EPYC)."]}